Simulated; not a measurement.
{"formula": "MnAlGe", "space_group": "Cm", "property": "electric field gradients and quadrupole couplings", "method": {"name": "r²SCAN", "program": "dft", "known_error": "In our tests on 74 crystals, none a known magnet or with a U, 83 quadrupole couplings lay typically 10% from the measured ones, but small ones can be far off, and in four salts with nearly degenerate d orbitals Fe's Mössbauer splittings were mostly 1.6 to 3 times too large."}, "notes": ["The gradients are for atoms at rest. Vzz is the tensor's principal value of largest size. A coupling is the size of eQVzz/h, for the isotope's tabulated quadrupole moment Q (Stone, IAEA, INDC(NDS)-0833, 2021).", "The gradients are those of the magnetic state, whose order, uneven filling of the orbitals or slight distortion can give a site a gradient or an asymmetry that the structure's symmetry forbids. Where it makes a site's atoms differ, the largest is given. An NQR line leaves out the hyperfine field of that order, which would split it.", "The remaining notes are on the crystal's structure and ground state.", "The crystal's structure is within 0.1 Å of space group Imm2.", "r²SCAN can give a metal moments that are too large, or that the real one lacks, and can choose the wrong order."], "caution": "Some of these results are doubtful; see the notes after them.", "structure": {"cell": {"a": 8.858, "b": 3.008, "c": 3.466, "beta": 112.6}, "sites": [["Mn", "2a", 0, 0, 0], ["Al", "2a", 0.3338, 0, 0.3321], ["Ge", "2a", 0.659, 0, 0.6604]], "relaxed_in": "r²SCAN", "starting_structure": "a guess, made by putting other elements into another crystal's structure, and relaxing or resizing it with learned potentials"}, "values": {"sites": {"Mn": {"Vzz_1e21_V_per_m2": 2.39, "asymmetry": 0.39, "isotope": "55Mn", "quadrupole_coupling_size_MHz": 19.0, "highest_NQR_line_MHz": 5.56}, "Al": {"Vzz_1e21_V_per_m2": 0.8, "asymmetry": 0.97, "Vzz_axis": "along b", "isotope": "27Al", "quadrupole_coupling_size_MHz": 2.85, "highest_NQR_line_MHz": 0.757}, "Ge": {"Vzz_1e21_V_per_m2": 5.32, "asymmetry": 0.61, "isotope": "73Ge", "quadrupole_coupling_size_MHz": 25.2, "highest_NQR_line_MHz": 4.07}}}, "ground_state": {"method": "r²SCAN", "program": "dft", "energy_above_hull_meV_per_atom": 146, "magnetic_order": "antiferromagnetic"}, "notes_on_the_results": {"notes": ["By Löwdin's projections, Al's p orbital along the axis of Vzz holds 0.72 electrons, and the two across it 0.77 each on average. These counts move charge from anions to cations, so they compare only between sites with like neighbours, and to about 0.03 electron. In our tests an imbalance of under 0.2 electron followed the gradient poorly.", "At Mn and Ge, a coarser mesh of k-points may change the gradient by up to a quarter, or by 0.04 × 10²¹ V/m² where it is small.", "Where the asymmetry is near 1, Vzz's sign and axis say little.", "The remaining notes are on the crystal's structure and ground state.", "The crystal's relaxation began in space group I4mm with 3 atoms in the primitive cell, and didn't keep that symmetry.", "Another structure of this formula, a measured one (COD 9008318) in space group P4/nmm, lies 126 meV per atom below the crystal."]}, "run_times": {"this_property": ["r²SCAN single point with electric field gradients, 2 runs (6 atoms, spin-polarised): 34 s (2,100 k-points) and 65 s (4,563 k-points) on 16 vCPUs (AMD EPYC).", "r²SCAN single point (6 atoms, 1,152 k-points, spin-polarised): 28 s on 16 vCPUs (AMD EPYC).", "Together these used 34 vCPU-minutes."]}}